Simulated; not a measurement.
{"title": "Sb₂(g) → Sb₂*, on InP(001)-2×4 with mixed dimers", "sort": "adsorption of a growth species", "process": "epitaxy on InP from the vapour, or its doping, pretreatment or contamination", "equation": "Sb₂(g) → Sb₂*", "surface": "InP(001)-2×4 with mixed dimers: one In–P dimer on a whole layer of paired In atoms. It is clean. In the equation, * marks a group on the surface.", "molecules": ["diantimony"], "series": [{"series": "adsorption of a growth species, as the reaction changes (crystal: InP; face: (001)-2×4 with mixed dimers; cover: none)", "what_changes": "the reaction", "here": "Sb₂(g) → Sb₂*"}, {"series": "adsorption of a growth species, as the crystal changes (reaction: Sb₂(g) → Sb₂*; face: (001)-2×4 with mixed dimers; cover: none)", "what_changes": "the crystal", "here": "InP"}, {"series": "adsorption of a growth species, as the face changes (reaction: Sb₂(g) → Sb₂*; crystal: InP; cover: none)", "what_changes": "the face", "here": "(001)-2×4 with mixed dimers"}], "method": {"slab": "The slab has 7 atomic layers, and was built at the bulk's r²SCAN+rVV10 lattice constants. Its lowest two layers are held, as is the underside's ending of H on three dangling bonds in four. The top's reconstruction and cover were chosen, and weren't tested against others. For this record DFT relaxed all but the 56 held atoms of the slab's 124 (In₅₀P₅₀H₂₄), in a periodic cell of 16.65 by 16.65 Å at 90° (2.77 nm²) that is 22.5 Å high. Any DFT that went into making the slab beforehand, as for its lattice constants, was done in our DFT code, another plane-wave PAW code.", "dft": "Plane-wave PAW DFT in VASP 6.6.1, with a cutoff of 500 eV, the single k-point (0.25, 0.25), Gaussian smearing of 0.02 eV and a dipole correction. Each gas is one molecule in a box, at the same cutoff. The PAW datasets are VASP's H_GW, In_d, P_h and Sb_GW, whose projectors are applied in real space on slabs. Structures were converged on r²SCAN+rVV10's own forces, to 0.03 eV/Å unless a doubt says otherwise, by our optimiser, in which a learned potential only chooses the next point. Each energy is then a single point from a fresh start, with its total moment held at a whole number. Where a closed shell on a slab had orbitals that polarise easily, or a narrow gap, a start with opposed moments was tried too, and a triplet if that won, if the gap was narrow or, in r²SCAN+rVV10, if one atom had filled and empty levels close together. A molecule with a small gap was tried at other total moments. Other methods began from r²SCAN+rVV10's moments, and on a slab kept an open shell's total. The lowest state is given, and that search can miss a lower one. The values in HSE06-D3(BJ), rev-vdW-DF2 and RPBE are such single points on r²SCAN+rVV10's structures, and not those methods' own minima or saddles. RPBE has no dispersion term, so can put a state that dispersion binds, as it does a large adsorbed molecule, far too high. Short launches in RPBE start each run, seed its spins, and print the charges of r²SCAN+rVV10's orbitals, which they then hold still. Their energies and forces, of which VASP can warn, aren't used.", "search": "Where a state's sites or forms were searched, that was done with the potential PET-MAD (PET-MAD-S 1.6, learned from r²SCAN without spin), with D3(BJ) added. DFT relaxed the lowest few, and its lowest is given, passing over any that were seen to have split or swapped atoms. A lower form may exist. The potential also began with the molecule inside the surface's bonds, and from the forms that like molecules took on like faces."}, "known_errors": ["This sort of step hasn't been checked against measurements. Where 17 of our saddles' energies from the gas were set against experiments, mostly for small molecules on silicon and metals, r²SCAN+rVV10 was off by 0.38 eV on average (70% of their mean size), and too low in 16. On the same structures the error was 0.30 eV (55%) in rev-vdW-DF2, 0.28 eV (51%) in RPBE. These checks, and any counts of repeated searches, are from calculations in our DFT code, another code. On our DFT code's structures for 81 cases, VASP's barriers and energies differed from that code's by a mean 0.016 eV in r²SCAN+rVV10 (1.4% of their mean size), by 0.009 eV or less in HSE06-D3(BJ) and RPBE (under 1%), and by 0.031 eV in rev-vdW-DF2 (3%). In the 38 quickest of 64 cases that were repeated whole, r²SCAN+rVV10's values differed by a median 0.013 eV (1%). But three of those searches ended with another path or site, and had values up to fourfold, or 1.5 eV, apart.", "In our DFT code, a finer k-mesh moved barriers and reaction energies by under 0.01 eV on average (under 1%), and by 0.17 eV at most.", "Energies are electronic ones, extrapolated to no smearing, with no zero-point, thermal or entropy terms and no spin–orbit coupling. They hold for this slab and coverage, and the slab's size wasn't varied for this case."], "doubts": ["Some of these results are doubtful; see the notes after them."], "values": [{"quantity": "adsorption energy", "definition": "The energy with the molecule in the lowest place that was found, less that of the surface and the molecule apart, so it's negative where it binds. No path from the gas was calculated.", "eV": {"r²SCAN+rVV10": -3.5, "HSE06-D3(BJ)": -3.99, "rev-vdW-DF2": -3.1, "RPBE": -2.36}, "agreement": "The slab's 3 methods with dispersion agree on the sign, and span 0.89 eV, or 25% of r²SCAN+rVV10's value. RPBE, without dispersion, has the same sign as r²SCAN+rVV10."}], "notes": ["HSE06-D3(BJ)'s exact exchange is on VASP's coarser grid (PRECFOCK = Fast). "], "states": {"about": "All of these are r²SCAN+rVV10's, unless a key names another method. An atom's number is its place in the cell, and a bonded neighbour is any atom within about 1.3 times the sum of the covalent radii, which at a saddle can be a mere contact. A slab's gap and edges are those of the whole thin slab at its k-points, surface states and underside included, so they aren't the material's own. Those points omit Γ, so they can overstate even the slab's gap, and serve only to compare states. Where a molecule has no bound empty level, its LUMO is a state of its box. The dipole is the whole cell's, and is positive where its positive end is on top. Bader's charges are from VASP's smooth valence density, in basins that critic2 found, and in tests lay up to 0.23 e from those of our DFT code (about 6% of Si's, and 10% of H's). ", "each": [{"state": "the surface", "formula": "In₅₀P₅₀H₂₄", "forms_relaxed_by_dft": 1, "gap_eV": {"r²SCAN+rVV10": 1.37, "HSE06-D3(BJ)": 1.68}, "band_edges_from_the_vacuum_eV": {"r²SCAN+rVV10": {"highest_filled": -4.67, "lowest_empty": -3.3}, "HSE06-D3(BJ)": {"highest_filled": -4.76, "lowest_empty": -3.08}}, "dipole_e_Å": 0.25}, {"state": "Sb₂ in the gas", "formula": "Sb₂", "bonded_neighbours_Å": {"Sb1": "Sb2 2.48", "Sb2": "Sb1 2.48"}, "bader_charges_e": {"Sb1": 0.0, "Sb2": 0.0}, "homo_lumo_gap_eV": {"r²SCAN+rVV10": 2.59, "HSE06-D3(BJ)": 2.99}}, {"state": "Sb₂ on the surface", "formula": "In₅₀Sb₂P₅₀H₂₄", "forms_relaxed_by_dft": 5, "bonded_neighbours_Å": {"Sb125": "In9 2.74, In10 2.90, Sb126 2.89", "Sb126": "In13 2.75, In14 2.93, Sb125 2.89"}, "bader_charges_e": {"Sb125": -0.23, "Sb126": -0.24}, "gap_eV": {"r²SCAN+rVV10": 1.17, "HSE06-D3(BJ)": 1.43}, "band_edges_from_the_vacuum_eV": {"r²SCAN+rVV10": {"highest_filled": -4.62, "lowest_empty": -3.45}, "HSE06-D3(BJ)": {"highest_filled": -4.67, "lowest_empty": -3.24}}, "dipole_e_Å": -0.06, "positions_Å": "In9 2.65 6.34 14.09; In10 6.33 6.33 14.44; In13 2.74 10.33 14.09; In14 6.52 10.27 14.41; Sb125 4.17 6.88 16.30; Sb126 4.32 9.77 16.27"}]}, "notes_on_the_results": {"doubts": ["With the molecule on it, the slab's own In9–In10 and In13–In14 parted, so the adsorption energy includes that opening."]}, "run_times": ["relaxations with the learned potential PET-MAD and D3(BJ), 2 runs (126 atoms): 115 to 543 s each on 8 vCPUs (AMD EPYC, Intel Xeon).", "r²SCAN+rVV10 relaxation in VASP, with the learned potential PET-MAD choosing the steps, 6 runs (124 to 126 atoms): 1,076 to 4,429 s each on 32 vCPUs (AMD EPYC).", "r²SCAN+rVV10 single point in VASP, after a rough start in RPBE, 6 runs (124 to 126 atoms): 809 to 3,226 s each on 32 vCPUs (AMD EPYC).", "rev-vdW-DF2 single point in VASP, after a rough start in RPBE, 2 runs (124 to 126 atoms): 915 to 2,579 s each on 16 vCPUs (Intel Xeon).", "RPBE single point in VASP, after a rough start in RPBE, 2 runs (124 to 126 atoms): 680 to 2,148 s each on 16 vCPUs (AMD EPYC, Intel Xeon).", "HSE06-D3(BJ) single point in VASP, after a rough start in RPBE, 2 runs (124 to 126 atoms): 6,325 to 15,320 s each on 32 vCPUs (AMD EPYC, Intel Xeon).", "r²SCAN+rVV10 relaxation of a molecule in VASP, with the learned potential PET-MAD choosing the steps (2 atoms): 79 s on 8 vCPUs (AMD EPYC).", "r²SCAN+rVV10 single point of a molecule in VASP, after a rough start in RPBE (2 atoms): 177 s on 8 vCPUs (AMD EPYC).", "rev-vdW-DF2 single point of a molecule in VASP, after a rough start in RPBE (2 atoms): 91 s on 8 vCPUs (AMD EPYC).", "RPBE single point of a molecule in VASP, after a rough start in RPBE (2 atoms): 51 s on 8 vCPUs (AMD EPYC).", "HSE06-D3(BJ) single point of a molecule in VASP, after a rough start in RPBE (2 atoms): 81 s on 8 vCPUs (AMD EPYC)."]}